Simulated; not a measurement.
{"formula": "Ag2Pb3Br8", "space_group": "C2/m", "property": "band gap", "method": {"name": "HSE06, without phonons or spin–orbit coupling, but for the values that name the coupling", "program": "dft", "known_error": "In our tests on ten halides of Tl or Pb, HSE06 without spin–orbit coupling missed the measured gap by 0.3 eV on average, either way."}, "notes": ["HSE06's band edges were sought on its k-mesh, at points where the ground state's bands lie at or near their edges, and where its own levels pointed to a narrower gap. So a place that symmetry doesn't fix is usually taken from those bands, and is only rough.", "The change that spin–orbit coupling makes to the gap is from HSE06 made self-consistent with it.", "In our tests on five halides of Tl or Pb, HSE06's gap with the coupling was 0.4 to 1.0 eV narrower than the measured one.", "Coordinates of k are in the reciprocal axes of the conventional cell."], "values": {"band_gap_eV": 3.43, "gap_type": "indirect", "valence_top_at": "near k = (0, 0.72, 0)", "conduction_bottom_at": "zone-boundary point k = (1, 0, 0)", "least_direct_gap_eV": 3.5, "least_direct_gap_at": "zone-boundary point k = (1, 0, 0)", "band_gap_with_spin_orbit_eV": 2.94, "least_direct_gap_with_spin_orbit_eV": 3.01}, "structure": {"cell": {"a": 13.421, "b": 8.927, "c": 7.704, "beta": 112.59}, "sites": [["Ag", "4i", 0.3813, 0, 0.9217], ["Pb", "2a", 0, 0, 0], ["Pb", "4h", 0, 0.2542, 0.5], ["Br", "4i", 0.1352, 0, 0.7582], ["Br", "4i", 0.3674, 0, 0.2558], ["Br", "8j", 0.131, 0.2446, 0.2578]], "relaxed_in": "r²SCAN+rVV10", "starting_structure": "a calculated one from the Alexandria database"}, "ground_state": {"method": "r²SCAN+rVV10", "program": "dft", "energy_above_hull_meV_per_atom": 44, "band_gap_eV": 2.85, "band_gap_with_spin_orbit_eV": 2.39, "magnetic_order": "none"}, "notes_on_the_results": {"notes": ["At their nearest, the two edges' k-points lie 0.20 Å⁻¹ apart."]}, "run_times": {"this_property": ["HSE06 single point with band energies, 2 runs (13 atoms): 16 s (3×3×3 k-mesh, bands at 7 k-points) and 23 s (8 k-points, bands at 2 k-points) on 16 vCPUs.", "HSE06+SOC single point with band energies (13 atoms, 8 k-points, bands at 2 k-points): 61 s on 16 vCPUs (AMD EPYC).", "Together these used 27 vCPU-minutes."]}}